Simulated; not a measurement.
{"formula": "Fe2Co3Al", "space_group": "Cmmm", "property": "relaxed structure and formation energy", "method": {"name": "r²SCAN", "program": "dft", "known_error": "On magnetic metals in our tests, it missed measured formation enthalpies by 0.08 eV per atom and volumes by 2% on average. Its competing phases and elements may have used one too. Put on one zero, their energies agreed within 0.13 meV per atom in nine of ten, but about one magnetic run in fifty ended in another state."}, "notes": ["A learned potential took the relaxation's first steps, and DFT finished it. No distortion of lower symmetry was looked for, except any that an order of spins or orbitals brings, so the crystal may be unstable against one.", "The hull is built from a list of measured and predicted phases of these elements, in the same method. Most of those were relaxed by a learned potential and then loosely by DFT, which in a few left the potential's cell as it was.", "In our tests the cohesive energies of 22 transition metals missed by 0.4 eV per atom on average, and a compound carries its elements' errors in proportion.", "The states at the Fermi level are averaged over about 0.1 eV.", "A label such as Co1 counts that element's sites, in the structure's order.", "The formation energy is relative to ferromagnetic bcc Fe, ferromagnetic fcc Co (lower in r²SCAN than its usual form) and fcc Al.", "Our list of phases has no other structure of this formula, so none was compared.", "r²SCAN puts the magnetic metals Cr, Fe and Co too low in energy beside many of their compounds, so one that has been made can seem unstable, most of all where that element is among its competing phases. In our tests, the formation energies of CoSb, Co₂P, Zr₂Co, HfCo₂, FeGe, FeSi and Cr₃Si lay about 0.1 to 0.2 eV per atom above measured ones, but those of Pt's alloys with Cr or Fe (CrPt₃, FePt, FePt₃ and Fe₃Pt) lay about as far below.", "r²SCAN can give a metal moments that are too large, or that the real one lacks, and can choose the wrong order."], "values": {"formation_energy_eV_per_atom": -0.322, "energy_above_hull_meV_per_atom": 16, "cohesive_energy_eV_per_atom": 4.84, "band_gap_eV": 0.0, "states_at_fermi_level_per_eV_per_atom": 0.17, "unenhanced_sommerfeld_coefficient_mJ_per_K2_per_mol_of_atoms": 0.41, "density_g_per_cm3": 7.64, "volume_Å3_per_atom": 11.43, "magnetic_order": "ferromagnetic", "kind_of_order_is_decided_in_this_method": true, "net_moment_μB_per_formula_unit": 10.0, "dimensions_of_bonding": 3, "is_polar": false, "nearest_neighbours_Å": {"Fe–Co": 2.43, "Co–Al": 2.46}, "neighbours": {"Fe": "8 Co (2 at 2.43, 2 at 2.44 and 4 at 2.46 Å), 2 Al at 2.82 Å and 4 Fe (2 at 2.85 and 2 at 2.87 Å)", "Co1": "4 Fe at 2.44 Å, 4 Al at 2.46 Å and 6 Co (2 at 2.85 and 4 at 2.87 Å)", "Co2": "6 Fe (2 at 2.43 and 4 at 2.46 Å), 2 Al at 2.50 Å and 6 Co (2 at 2.76, 2 at 2.85 and 2 at 2.87 Å)", "Al": "8 Co (4 at 2.46 and 4 at 2.50 Å), 4 Fe at 2.82 Å and 2 Al at 2.85 Å"}, "lowest_mixture_of_other_formulas": [{"formula": "Fe3Co4Al", "space_group": "P4/mmm", "share_of_atoms": 0.667, "formation_energy_eV_per_atom": -0.31, "structure_is_from": "Alexandria"}, {"formula": "Co2FeAl", "space_group": "Fm-3m", "share_of_atoms": 0.333, "formation_energy_eV_per_atom": -0.393, "structure_is_from": "the Materials Project"}], "energy_above_that_mixture_meV_per_atom": 16}, "structure": {"cell": {"a": 4.004, "b": 12.03, "c": 2.846}, "sites": [["Fe", "4i", 0, 0.3352, 0], ["Co", "2c", 0.5, 0, 0.5], ["Co", "4j", 0, 0.1711, 0.5], ["Al", "2a", 0, 0, 0]], "relaxed_in": "r²SCAN", "before_relaxation": {"source": "a calculated one from the Alexandria database", "space_group": "Cmmm", "cell": {"a": 4.028, "b": 12.073, "c": 2.86}, "sites": [["Fe", "4i", 0, 0.3344, 0], ["Co", "2c", 0.5, 0, 0.5], ["Co", "4j", 0, 0.1702, 0.5], ["Al", "2a", 0, 0, 0]]}}, "notes_on_the_results": {"notes": ["The relaxed crystal is itself among the listed phases, one from Alexandria."]}, "run_times": {"relaxation_and_ground_state": ["The learned potential PET-OMat, first guess at the structure, which DFT may not use (6 atoms): 11 s on 4 vCPUs (AMD EPYC).", "r²SCAN single point, 7 runs (6 atoms): from 8 s (120 k-points, spin-polarised) to 26 s (1,152 k-points, spin-polarised) on 4 vCPUs (AMD EPYC), summing to 94 s.", "r²SCAN single point, 13 runs (spin-polarised): from 8 s (12 atoms, 320 k-points, light settings) to 16 s (12 atoms, 660 k-points) on 16 vCPUs (AMD EPYC), summing to 2.7 min.", "r²SCAN relaxation, 4 runs (spin-polarised): from 10 s (6 atoms, 560 k-points, 5 steps) to 33 s (12 atoms, 300 k-points, 7 steps) on 16 vCPUs (AMD EPYC), summing to 73 s.", "r²SCAN single point, 4 runs (6 atoms, 640 k-points, spin-polarised, light settings): 37 s to 4.3 min each on 4 vCPUs (AMD EPYC), summing to 11 min.", "r²SCAN single point, 9 runs (12 atoms, spin-polarised, light settings): from 31 s to 2.9 min (both of those: 320 k-points) on 16 vCPUs (AMD EPYC), summing to 15 min.", "r²SCAN single point with band energies (6 atoms, 1,152 k-points, bands at 472 k-points, spin-polarised): 17 s on 16 vCPUs (AMD EPYC).", "r²SCAN single point with band energies (6 atoms, 1,152 k-points, bands at 12 k-points, spin-polarised): 23 s on 4 vCPUs (AMD EPYC).", "Together these used 5.9 vCPU-hours."]}}